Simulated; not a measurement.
{"formula": "In7GaO12", "space_group": "C2/c", "property": "core-level binding energy in X-ray photoemission", "of": {"line": "O 1s"}, "method": {"name": "HSE06 without the valence electrons' spin–orbit coupling, with a core electron taken out of one atom in a supercell of 40 atoms, and the valence electrons relaxed (ΔSCF)", "program": "dft", "known_error": "In our tests without moments, this calculation in HSE06 missed 25 measured lines of B to Ti by 0.45 eV on average, mostly on the low side."}, "notes": ["The hole leaves the supercell charged. The DFT code adds 0.61 eV for its periodic images, with the electrons' permittivity of 4.3 that it gives in r²SCAN.", "Counted from the valence band's top, an energy tells as much of that top as of the atom's charge, and a spectrum that is counted from the Fermi level would lie higher.", "The sites of O are numbered as the structure lists them, and a value without a site is the mean over its atoms.", "The energies are the calculation's own, with no measured line to set their scale. In the supercell, the DFT code's search for a lower state of the electrons was off. Satellites, vibrations and surfaces are left out.", "The remaining notes are on the crystal's structure and ground state.", "The gap of an oxide of Zn, Cd, In or tetravalent Sn in r²SCAN is often half the real one."], "structure": {"cell": {"a": 14.171, "b": 10.045, "c": 10.043, "beta": 134.84}, "sites": [["In", "4a", 0, 0, 0], ["In", "4e", 0, 0.2204, 0.25], ["In", "4e", 0, 0.7093, 0.25], ["In", "8f", 0.2148, 0.2512, 0.7178], ["In", "8f", 0.2446, 0.4973, 0.5299], ["Ga", "4b", 0, 0.5, 0], ["O", "8f", 0.0841, 0.3729, 0.4545], ["O", "8f", 0.098, 0.1341, 0.7419], ["O", "8f", 0.1269, 0.3665, 0.0392], ["O", "8f", 0.1336, 0.4155, 0.7617], ["O", "8f", 0.1346, 0.1396, 0.2293], ["O", "8f", 0.1398, 0.0983, 0.5065]], "relaxed_in": "r²SCAN", "starting_structure": "an ordered model of a disordered alloy, made by putting other elements into a structure from the Materials Project or the Crystallography Open Database and relaxing it with the learned potential PET-OMat"}, "values": {"binding_energy_from_the_valence_band_top_eV": 526.5, "binding_energy_from_the_valence_band_top_by_site_eV": {"O1": 526.48, "O2": 526.52, "O3": 526.42, "O4": 526.48, "O5": 526.59, "O6": 526.52}, "counted_from": "the valence band's top"}, "ground_state": {"method": "r²SCAN", "program": "dft", "energy_above_hull_meV_per_atom": 19, "magnetic_order": "none"}, "notes_on_the_results": {"notes": ["The same calculation in plain r²SCAN gives a mean of 527.90 eV. Part of that difference is the core's own, and alike in all of the element's crystals."]}, "run_times": {"this_property": ["HSE06 single point (40 atoms, 16 k-points): 53 s on 16 vCPUs (AMD EPYC).", "r²SCAN DFPT permittivity and Born charges with their ground state (40 atoms, 32 k-points, further k-points of its own for the field's response): 3.4 min on 16 vCPUs (AMD EPYC).", "pydefect, image-charge correction: 2 s on 4 vCPUs (Intel Xeon).", "HSE06 ΔSCF core-level binding energy from a ground state and a spin-polarised core-hole run, 6 runs (40 atoms, 16 k-points): 23 to 27 min each on 16 vCPUs (AMD EPYC), summing to 2.5 h.", "r²SCAN single point (40 atoms, 16 k-points): 21 s on 4 vCPUs (AMD EPYC).", "r²SCAN ΔSCF core-level binding energy from a ground state and a spin-polarised core-hole run, 6 runs (40 atoms, 16 k-points): 48 to 81 s each on 16 vCPUs (AMD EPYC), summing to 6.0 min.", "Together these used 43 vCPU-hours."]}}